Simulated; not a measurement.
{"series": "Loss of SMe2 from MCl(SMe2) as a neutral molecule, in the gas", "what_changes": "the central atom, M", "about": "These values are gathered from the members' own records, and the series may have further members that aren't given here. A pair of members is compared in the methods that have both. The methods disagree on it if two put it in opposite orders, each by more than any stated margin, and it's otherwise too close to tell if one is within that margin. Signs are counted likewise. A percentage is null where the mean size is within the margin. Agreement between methods doesn't show that they're right.", "quantities": [{"quantity": "the reaction's enthalpy at 298 K, in kJ/mol", "methods_and_checks": ["Single points, in Gaussian bases, on PBE0-D3(BJ) structures, with shared vibrational and spin–orbit terms. CCSD(T) is in a triple-zeta basis, with MP2's correction to quadruple zeta. A member may never have been made. The check that follows covers only the members that are marked as within it. On 25 measured binding enthalpies of neutral ligands (mostly CO on transition metals, and amines and ethers on group 13), ωB97M-V is off by a mean of 13 kJ/mol (12%), and misses the marks that were set beforehand."], "members": [{"member": "CuCl(SMe2)", "note": "It's within the check.", "ωB97M-V": 161.9, "PBE0-D3(BJ)": 173.0, "r²SCAN-D4": 197.9, "ωB97M(2)": 190.3, "CCSD(T)": 183.3}, {"member": "AgCl(SMe2)", "ωB97M-V": 119.8, "PBE0-D3(BJ)": 131.4, "r²SCAN-D4": 143.5, "ωB97M(2)": 132.9, "CCSD(T)": 132.2}, {"member": "AuCl(SMe2)", "note": "It's within the check.", "ωB97M-V": 201.7, "PBE0-D3(BJ)": 216.5, "r²SCAN-D4": 230.5, "ωB97M(2)": 217.2, "CCSD(T)": 213.0}], "agreement": {"margin": 4.0, "all methods": {"on_each_member's_sign": {"agree": 3, "disagree": 0}, "on_each_pair's_order": {"agree": 3, "disagree": 0}}, "PBE0-D3(BJ) against ωB97M-V": {"on_each_member's_sign": {"agree": 3, "disagree": 0}, "on_each_pair's_order": {"agree": 3, "disagree": 0}, "mean_difference": 12.5, "mean_absolute_difference_as_percent_of_the_mean_size": 7.8, "mean_absolute_difference_in_changes_between_members_as_percent_of_their_mean_size": 4.5}, "r²SCAN-D4 against ωB97M-V": {"on_each_member's_sign": {"agree": 3, "disagree": 0}, "on_each_pair's_order": {"agree": 3, "disagree": 0}, "mean_difference": 29.5, "mean_absolute_difference_as_percent_of_the_mean_size": 18.3, "mean_absolute_difference_in_changes_between_members_as_percent_of_their_mean_size": 15.0}, "ωB97M(2) against ωB97M-V": {"on_each_member's_sign": {"agree": 3, "disagree": 0}, "on_each_pair's_order": {"agree": 3, "disagree": 0}, "mean_difference": 19.0, "mean_absolute_difference_as_percent_of_the_mean_size": 11.8, "mean_absolute_difference_in_changes_between_members_as_percent_of_their_mean_size": 18.7}, "CCSD(T) against ωB97M-V": {"on_each_member's_sign": {"agree": 3, "disagree": 0}, "on_each_pair's_order": {"agree": 3, "disagree": 0}, "mean_difference": 15.0, "mean_absolute_difference_as_percent_of_the_mean_size": 9.3, "mean_absolute_difference_in_changes_between_members_as_percent_of_their_mean_size": 12.3}}}, {"quantity": "the length of the bond that breaks, in Å", "methods_and_checks": ["Relaxed in PBE0-D3(BJ), in the DFT code. On 33 measured gas-phase bond lengths, PBE0-D3(BJ) is off by a mean of 0.009 Å (0.5%), and passes the marks that were set beforehand."], "members": [{"member": "CuCl(SMe2)", "PBE0-D3(BJ)": 2.14}, {"member": "AgCl(SMe2)", "PBE0-D3(BJ)": 2.365}, {"member": "AuCl(SMe2)", "PBE0-D3(BJ)": 2.254}]}]}